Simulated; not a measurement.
{"formula": "Rb3CeBi2S6", "space_group": "C2/m", "property": "relaxed structure and formation energy", "method": {"name": "r²SCAN+rVV10", "program": "dft", "known_error": "On compounds with a large volume per atom in our tests, it missed measured formation enthalpies by 0.06 eV per atom and volumes by 1.7% on average. Its competing phases and elements may have used any of our builds. Put on one zero, their energies agreed within 0.13 meV per atom in nine of ten, but about one magnetic run in fifty ended in another state."}, "notes": ["A learned potential took the relaxation's first steps, and DFT finished it. No distortion of lower symmetry was looked for, except any that an order of spins or orbitals brings, so the crystal may be unstable against one.", "The values with spin–orbit coupling rest on a further run, with no atom moved and the spins started along c. All the others leave it out. In our tests on four compounds of Pb, formation energies lay 0.12 eV per atom below measured enthalpies on average without the coupling, and 0.03 below with it.", "The hull is built from a list of measured and predicted phases of these elements, in the same method. Most of those were relaxed by a learned potential and then loosely by DFT, which in a few left the potential's cell as it was.", "Without spin–orbit coupling, which lowers free atoms of Tl, Pb, Bi and Po, the cohesive energy is too high.", "A label such as Rb1 counts that element's sites, in the structure's order.", "The formation energy is relative to bcc Rb, fcc Ce, rhombohedral Bi and orthorhombic S₈.", "Our list of phases has no other structure of this formula, so none was compared.", "r²SCAN leaves the 4f electron of trivalent Ce at the Fermi level, which can make an insulator a metal. A partly filled 4f shell has several states in r²SCAN, and a calculation can end in one that is up to 0.1 eV per atom above the lowest.", "Its two gaps alone don't show whether spin–orbit coupling has inverted the bands.", "With spin–orbit coupling a gap in r²SCAN+rVV10 is usually too narrow, unless the bands are inverted, so it needn't be nearer the real one than the gap without.", "r²SCAN+rVV10 can choose the wrong magnetic order, or give one to a crystal that really has none.", "The moment on Ce is the spin alone, without the orbital moment, which opposes the spin and is usually larger."], "caution": "Some of these results are doubtful; see the notes after them.", "values": {"formation_energy_eV_per_atom": -1.337, "energy_above_hull_meV_per_atom": 0, "cohesive_energy_eV_per_atom": 3.87, "band_gap_eV": 0.9, "gap_is_direct": false, "least_direct_gap_eV": 0.93, "density_g_per_cm3": 4.84, "volume_Å3_per_atom": 28.78, "magnetic_order": "ferromagnetic", "kind_of_order_is_decided_in_this_method": false, "net_moment_μB_per_formula_unit": 1.0, "formation_energy_with_spin_orbit_eV_per_atom": -1.276, "band_gap_with_spin_orbit_eV": 0.31, "dimensions_of_bonding": 3, "is_polar": false, "nearest_neighbours_Å": {"Bi–S": 2.85, "Ce–S": 2.87, "Rb–S": 3.3}, "neighbours": {"Rb1": "6 S (2 at 3.30 and 4 at 3.32 Å) [RbS₆ octahedron, angles 78 to 102°]", "Rb2": "6 S (2 at 3.30, 2 at 3.32 and 2 at 3.33 Å) [RbS₆ octahedron, angles 78 to 102°]", "Ce": "6 S at 2.87 Å [CeS₆ octahedron, angles 86 to 94°]", "Bi": "6 S at 2.85 Å [BiS₆ octahedron, angles 86 to 94°]", "S1": "2 Bi at 2.85 Å, 1 Ce at 2.87 Å and 3 Rb (1 at 3.30 and 2 at 3.33 Å)", "S2": "2 Bi at 2.85 Å, 1 Ce at 2.87 Å and 3 Rb (1 at 3.30 and 2 at 3.32 Å)"}, "lowest_mixture_of_other_formulas": [{"formula": "RbBiS2", "space_group": "R-3m", "share_of_atoms": 0.667, "formation_energy_eV_per_atom": -0.934, "structure_is_from": "the Materials Project"}, {"formula": "RbCeS2", "space_group": "R-3m", "share_of_atoms": 0.333, "formation_energy_eV_per_atom": -2.128, "structure_is_from": "the Materials Project"}], "energy_above_that_mixture_meV_per_atom": -5}, "structure": {"cell": {"a": 7.23, "b": 12.523, "c": 7.999, "beta": 107.53}, "sites": [["Rb", "2a", 0, 0, 0], ["Rb", "4g", 0, 0.3327, 0], ["Ce", "2d", 0, 0.5, 0.5], ["Bi", "4h", 0, 0.1666, 0.5], ["S", "4i", 0.2315, 0, 0.7016], ["S", "8j", 0.235, 0.3322, 0.7015]], "relaxed_in": "r²SCAN+rVV10", "before_relaxation": {"source": "a calculated one from the Alexandria database", "space_group": "C2/m", "cell": {"a": 7.315, "b": 12.668, "c": 8.069, "beta": 107.57}, "sites": [["Rb", "2a", 0, 0, 0], ["Rb", "4g", 0, 0.3315, 0], ["Ce", "2d", 0, 0.5, 0.5], ["Bi", "4h", 0, 0.1664, 0.5], ["S", "4i", 0.2332, 0, 0.6992], ["S", "8j", 0.2327, 0.3335, 0.6986]]}}, "notes_on_the_results": {"notes": ["Through its 6 S, Ce shares edges with 6 Bi. Through its 6 S, Bi shares edges with 3 Ce and 3 Bi. That count leaves out Rb.", "The relaxed crystal is itself among the listed phases, one from Alexandria.", "The magnetic order is undecided, since the lowest states are too close to rank with confidence.", "The band gap runs from the top of the valence bands at the zone-boundary point k = (0, 1, 0) in the majority spin to the bottom of the conduction bands at the zone-boundary point k = (0, 0, 0.5) in the other. The least direct gap within one spin lies at the zone-boundary point k = (0, 0, 0.5). Here k is in the reciprocal axes of the conventional cell.", "Beside the open 4f shell of trivalent Ce, the gap in r²SCAN+rVV10 usually opens at the 4f levels, and one of this size was typically a third of HSE06's in our tests."]}, "run_times": {"relaxation_and_ground_state": ["The learned potential PET-MAD, first guess at the structure, which DFT may not use (12 atoms): 15 s on 4 vCPUs (AMD EPYC).", "r²SCAN+rVV10 single point (12 atoms, 30 k-points, spin-polarised): 2.2 min on 4 vCPUs (Intel Xeon).", "r²SCAN+rVV10 single point, 11 runs (spin-polarised): from 18 s (12 atoms, 63 k-points, light settings) to 5.2 min (48 atoms, 40 k-points) on 16 vCPUs, summing to 13 min.", "r²SCAN+rVV10 relaxation (12 atoms, 4×4×4 k-mesh, spin-polarised, 5 steps): 2.1 min on 16 vCPUs (Intel Xeon).", "r²SCAN+rVV10 single point (12 atoms, 63 k-points, light settings): 7 s on 4 vCPUs (AMD EPYC).", "r²SCAN+rVV10 single point, 2 runs (24 atoms, 32 k-points, spin-polarised, light settings): 19 to 26 s each on 16 vCPUs (Intel Xeon).", "r²SCAN+rVV10 single point with band energies, 3 runs (12 atoms, spin-polarised): from 16 s (32 k-points, bands at 12 k-points) to 96 s (160 k-points, bands at 135 k-points) on 16 vCPUs, summing to 2.3 min.", "r²SCAN+rVV10+SOC single point with band energies, 2 runs (12 atoms, 32 k-points): 4.3 min (bands at 12 k-points) and 9.6 min (with a search for the band edges over many further k-points) on 16 vCPUs (Intel Xeon).", "Together these used 8.7 vCPU-hours."]}}